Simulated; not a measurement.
{"formula": "Hf2N2S", "space_group": "P-3m1", "property": "band gap", "method": {"name": "HSE06, without phonons or spin–orbit coupling, but for the values that name the coupling", "program": "dft", "known_error": "In our tests on 150 semiconductors to which it gave 1 to 4 eV, HSE06 missed the measured gap by 0.3 eV on average, and was up to about 1 eV too narrow in ionic ones."}, "notes": ["The change that spin–orbit coupling makes to the gap is from HSE06 made self-consistent with it.", "The remaining notes are on the crystal's structure and ground state.", "A real form can lie above another if it is made at high pressure or temperature. DFT can also misrank two forms, as r²SCAN puts rutile above anatase, and hcp Co above bcc."], "caution": "The crystal's structure or ground state is in some doubt; see the notes after the results.", "values": {"band_gap_eV": 1.76, "gap_type": "indirect", "valence_top_at": "Γ", "conduction_bottom_at": "K", "least_direct_gap_eV": 2.99, "least_direct_gap_at": "K", "band_gap_with_spin_orbit_eV": 1.76, "least_direct_gap_with_spin_orbit_eV": 3.0}, "structure": {"cell": {"a": 3.579, "c": 6.418}, "sites": [["Hf", "2d", "1/3", "2/3", 0.2966], ["N", "2d", "1/3", "2/3", 0.6342], ["S", "1a", 0, 0, 0]], "relaxed_in": "r²SCAN", "starting_structure": "a calculated one from the Materials Project"}, "ground_state": {"method": "r²SCAN", "program": "dft", "energy_above_hull_meV_per_atom": 15, "band_gap_eV": 1.2, "band_gap_with_spin_orbit_eV": 1.2, "magnetic_order": "none"}, "notes_on_the_results": {"notes": ["The remaining notes are on the crystal's structure and ground state.", "The crystal lies 15 meV per atom above another structure of this formula, one built by analogy with a form of Zr₂N₂S, in space group P6_3/mmc."]}, "run_times": {"this_property": ["HSE06 single point (5 atoms, 243 k-points): 11 s on 16 vCPUs (AMD EPYC).", "HSE06 single point with band energies (5 atoms, 75 k-points, bands at 1 k-point): 8 s on 16 vCPUs (AMD EPYC).", "HSE06+SOC single point with band energies (5 atoms, 75 k-points, bands at 1 k-point): 60 s on 16 vCPUs (Intel Xeon).", "Together these used 21 vCPU-minutes."]}}